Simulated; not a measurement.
{"formula": "HfOSe", "space_group": "P2_13", "property": "orbital make-up of the electronic states", "method": {"name": "r²SCAN, with Löwdin's projections of the states", "program": "our DFT code", "known_error": "In our tests on 61 crystals, our DFT code and VASP agreed within 0.05 eV on a centre and 1 point on a share nine times in ten, but another choice of orbitals often changes a share by 10 to 60% of itself, and typically moves a centre by 0.1 eV, or by 0.3 for an early metal's d and 0.7 for a metal's p."}, "notes": ["Our DFT code projects the states on free atoms' orbitals, made orthogonal by Löwdin's method, and our own script averages over energy, so counts and shares are approximate.", "A shell's centre is the mean energy of the middle 80% of its filled states, over all its element's atoms, and its marks are the means around their 10% and 90% points. Its count includes its share of the bonds, so a formally empty shell has one too.", "What a shell has below the lowest energy that is counted, as in the 2s bands of N, O and F, is left out, so its count can be short.", "Energies are from the valence-band top, and states are counted down to −12 eV. A shell may have gaps between its marks, so its centre is a mean and needn't be a level. Weight in a distant band can pull a mark far out, and the centre too.", "The shares of the highest filled and the lowest empty state are means over any states that are degenerate with them. Those within 0.3 eV can differ, since a flatter band nearby can outweigh that state.", "The rest of the states lies in shells that aren't named, such as most elements' outer s, or in no orbital, as between the atoms. Most metals' empty p shells aren't projected on, so their neighbours' counts and shares take in part of that weight.", "These states are calculated without spin–orbit coupling, which would split Hf 5d and Se 4p.", "The remaining notes are on the crystal's structure and ground state.", "The gap in r²SCAN is typically 20 to 30% too narrow, by our tests.", "With spin–orbit coupling a gap in r²SCAN is usually too narrow, so it needn't be nearer the real one than the gap without."], "structure": {"cell": {"a": 5.806}, "sites": [["Hf", "4a", 0.3269, 0.3269, 0.3269], ["O", "4a", 0.9002, 0.9002, 0.9002], ["Se", "4a", 0.5902, 0.5902, 0.5902]], "relaxed_in": "r²SCAN", "starting_structure": "a calculated one from the Alexandria database"}, "values": {"filled_shells": {"Hf 5d": {"electrons_per_atom": 2.0, "centre_eV": -3.73, "lower_mark_eV": -5.8, "upper_mark_eV": -1.1}, "O 2p": {"electrons_per_atom": 4.9, "centre_eV": -4.3, "lower_mark_eV": -5.6, "upper_mark_eV": -1.6}, "Se 4p": {"electrons_per_atom": 4.6, "centre_eV": -2.0, "lower_mark_eV": -4.8, "upper_mark_eV": -0.6}}, "shares_within_0.3_eV_of_the_valence_band_top_percent": {"Se 4p": 76, "O 2p": 14, "Hf 5d": 8, "the rest": 3}, "shares_within_0.3_eV_of_the_conduction_band_bottom_percent": {"Hf 5d": 83, "Se 4p": 5, "O 2p": 4, "the rest": 8}, "shares_of_the_highest_filled_state_percent": {"Se 4p": 78, "O 2p": 15, "Hf 5d": 5, "the rest": 2}, "shares_of_the_lowest_empty_state_percent": {"Hf 5d": 87, "Se 4p": 4, "O 2p": 3, "the rest": 6}}, "ground_state": {"method": "r²SCAN", "program": "our DFT code", "energy_above_hull_meV_per_atom": 65, "magnetic_order": "none"}, "run_times": {"this_property": ["Our DFT code, r²SCAN single point with density of states (12 atoms, 5×5×5 k-mesh, 10×10×10 k-mesh for the density of states): 23 s on 16 vCPUs (AMD EPYC)."]}}